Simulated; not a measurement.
{"series": "The ions of RuIₙ(CO)4, in the gas", "what_changes": "the number of I ligands, n", "about": "These values are gathered from the members' own records, and the series may have further members that aren't given here. A pair of members is compared in the methods that have both. The methods disagree on it if two put it in opposite orders, each by more than any stated margin, and it's otherwise too close to tell if one is within that margin. Signs are counted likewise. A percentage is null where the mean size is within the margin. Agreement between methods doesn't show that they're right.", "quantities": [{"quantity": "the vertical ionisation energy, in eV", "methods_and_checks": ["Single points in PySCF, in a triple-zeta basis with diffuse functions (quadruple zeta for CCSD(T)), on ωB97X-D3(BJ) structures, with a shared spin–orbit shift and, unless the value is vertical, zero-point energy. A member may never have been made. The check that follows covers only the members that are marked as within it. On 24 measured vertical ionisation energies of transition metals' compounds (d⁰ and d¹⁰ halides and oxides, metallocenes and two carbonyls), ωB97M-V is off by a mean of 0.22 eV (2.3%), which passes the limit of 5% that was set beforehand, as do its trends."], "members": [{"member": "Ru(CO)4", "ωB97M-V": 8.12, "PBE0-D3(BJ)": 8.32, "r²SCAN-D4": 8.47, "B2GP-PLYP-D3(BJ)": 8.61, "CCSD(T)": 8.35}, {"member": "RuI(CO)4", "ωB97M-V": 7.69, "PBE0-D3(BJ)": 7.73, "r²SCAN-D4": 7.73, "B2GP-PLYP-D3(BJ)": 7.7}, {"member": "RuI2(CO)4", "ωB97M-V": 8.46, "PBE0-D3(BJ)": 8.29, "r²SCAN-D4": 8.24, "B2GP-PLYP-D3(BJ)": 8.46}], "agreement": {"margin": 0.05, "all methods": {"on_each_member's_sign": {"agree": 3, "disagree": 0}, "on_each_pair's_order": {"agree": 2, "disagree": 1}}, "PBE0-D3(BJ) against ωB97M-V": {"on_each_member's_sign": {"agree": 3, "disagree": 0}, "on_each_pair's_order": {"agree": 2, "disagree": 0, "too_close_to_tell": 1}, "mean_difference": 0.0233, "mean_absolute_difference_as_percent_of_the_mean_size": 1.7, "mean_absolute_difference_in_changes_between_members_as_percent_of_their_mean_size": 48.1}, "r²SCAN-D4 against ωB97M-V": {"on_each_member's_sign": {"agree": 3, "disagree": 0}, "on_each_pair's_order": {"agree": 2, "disagree": 1}, "mean_difference": 0.0567, "mean_absolute_difference_as_percent_of_the_mean_size": 2.5, "mean_absolute_difference_in_changes_between_members_as_percent_of_their_mean_size": 74.0}, "B2GP-PLYP-D3(BJ) against ωB97M-V": {"on_each_member's_sign": {"agree": 3, "disagree": 0}, "on_each_pair's_order": {"agree": 2, "disagree": 1}, "mean_difference": 0.167, "mean_absolute_difference_as_percent_of_the_mean_size": 2.1, "mean_absolute_difference_in_changes_between_members_as_percent_of_their_mean_size": 63.6}}}, {"quantity": "the adiabatic ionisation energy, in eV", "methods_and_checks": ["Single points in PySCF, in a triple-zeta basis with diffuse functions (quadruple zeta for CCSD(T)), on ωB97X-D3(BJ) structures, with a shared spin–orbit shift and, unless the value is vertical, zero-point energy. A member may never have been made. Each ion has the lowest form that any start reached. Other isomers weren't searched for, and may lie lower. The check that follows covers only the members that are marked as within it. On 23 measured adiabatic ionisation energies of transition metals' compounds (small oxides, carbonyls, Cp compounds and three monofluorides), ωB97M-V is off by a mean of 0.22 eV (2.9%), which passes the limit of 5% that was set beforehand, as do its trends."], "members": [{"member": "Ru(CO)4", "ωB97M-V": 7.14, "PBE0-D3(BJ)": 7.47, "r²SCAN-D4": 7.72, "B2GP-PLYP-D3(BJ)": 7.79, "CCSD(T)": 7.47}, {"member": "RuI(CO)4", "ωB97M-V": 7.45, "PBE0-D3(BJ)": 7.53, "r²SCAN-D4": 7.61, "B2GP-PLYP-D3(BJ)": 7.51}, {"member": "RuI2(CO)4", "note": "RuI2(CO)4⁺ has 1 new I–I contact at a bonding distance (3.06 Å). So this value isn't comparable with an intact ion's.", "ωB97M-V": 8.03, "PBE0-D3(BJ)": 7.98, "r²SCAN-D4": 8.04, "B2GP-PLYP-D3(BJ)": 8.07}], "agreement": {"margin": 0.05, "all methods": {"on_each_member's_sign": {"agree": 3, "disagree": 0}, "on_each_pair's_order": {"agree": 2, "disagree": 1}}, "PBE0-D3(BJ) against ωB97M-V": {"on_each_member's_sign": {"agree": 3, "disagree": 0}, "on_each_pair's_order": {"agree": 3, "disagree": 0}, "mean_difference": 0.12, "mean_absolute_difference_as_percent_of_the_mean_size": 2.0, "mean_absolute_difference_in_changes_between_members_as_percent_of_their_mean_size": 42.7}, "r²SCAN-D4 against ωB97M-V": {"on_each_member's_sign": {"agree": 3, "disagree": 0}, "on_each_pair's_order": {"agree": 2, "disagree": 1}, "mean_difference": 0.25, "mean_absolute_difference_as_percent_of_the_mean_size": 3.3, "mean_absolute_difference_in_changes_between_members_as_percent_of_their_mean_size": 64.0}, "B2GP-PLYP-D3(BJ) against ωB97M-V": {"on_each_member's_sign": {"agree": 3, "disagree": 0}, "on_each_pair's_order": {"agree": 2, "disagree": 1}, "mean_difference": 0.25, "mean_absolute_difference_as_percent_of_the_mean_size": 3.3, "mean_absolute_difference_in_changes_between_members_as_percent_of_their_mean_size": 68.5}}}, {"quantity": "the adiabatic electron affinity, in eV", "methods_and_checks": ["Single points in PySCF, in a triple-zeta basis with diffuse functions (quadruple zeta for CCSD(T)), on ωB97X-D3(BJ) structures, with a shared spin–orbit shift and, unless the value is vertical, zero-point energy. A member may never have been made. Each ion has the lowest form that any start reached. Other isomers weren't searched for, and may lie lower. The check that follows covers only the members that are marked as within it. On 36 measured adiabatic electron affinities of transition metals' compounds (mostly oxides and carbonyls, with only two halides), ωB97M-V is off by a mean of 0.20 eV (9.8%), which passes the limit of 12% that was set beforehand, as do its trends."], "members": [{"member": "Ru(CO)4", "ωB97M-V": 1.7, "PBE0-D3(BJ)": 1.93, "r²SCAN-D4": 2.12, "B2GP-PLYP-D3(BJ)": 1.96, "CCSD(T)": 1.79}, {"member": "RuI(CO)4", "ωB97M-V": 2.68, "PBE0-D3(BJ)": 2.8, "r²SCAN-D4": 2.89, "B2GP-PLYP-D3(BJ)": 3.09}, {"member": "RuI2(CO)4", "ωB97M-V": 1.77, "PBE0-D3(BJ)": 1.91, "r²SCAN-D4": 2.11, "B2GP-PLYP-D3(BJ)": 1.81}], "agreement": {"margin": 0.05, "all methods": {"on_each_member's_sign": {"agree": 3, "disagree": 0}, "on_each_pair's_order": {"agree": 2, "disagree": 1}}, "PBE0-D3(BJ) against ωB97M-V": {"on_each_member's_sign": {"agree": 3, "disagree": 0}, "on_each_pair's_order": {"agree": 2, "disagree": 0, "too_close_to_tell": 1}, "mean_difference": 0.163, "mean_absolute_difference_as_percent_of_the_mean_size": 8.0, "mean_absolute_difference_in_changes_between_members_as_percent_of_their_mean_size": 11.2}, "r²SCAN-D4 against ωB97M-V": {"on_each_member's_sign": {"agree": 3, "disagree": 0}, "on_each_pair's_order": {"agree": 2, "disagree": 0, "too_close_to_tell": 1}, "mean_difference": 0.323, "mean_absolute_difference_as_percent_of_the_mean_size": 15.8, "mean_absolute_difference_in_changes_between_members_as_percent_of_their_mean_size": 21.4}, "B2GP-PLYP-D3(BJ) against ωB97M-V": {"on_each_member's_sign": {"agree": 3, "disagree": 0}, "on_each_pair's_order": {"agree": 2, "disagree": 1}, "mean_difference": 0.237, "mean_absolute_difference_as_percent_of_the_mean_size": 11.5, "mean_absolute_difference_in_changes_between_members_as_percent_of_their_mean_size": 37.8}}}, {"quantity": "the peak of the total cross section for ionisation by electrons, in Å²", "methods_and_checks": ["The binary-encounter-Bethe (BEB) model, on PySCF's Hartree–Fock orbitals with its threshold moved to DFT's ionisation energy, or on G₀W₀'s levels from ωB97X-D3(BJ). Both have core potentials beyond Ne. On 1 measured peak cross section of a transition metal's compound, BEB on Hartree–Fock's levels is off by 0.30 Å² (2.0%), but that is too few to judge."], "members": [{"member": "Ru(CO)4", "BEB on Hartree–Fock's levels": 15.4, "BEB on G₀W₀'s levels": 18.2}, {"member": "RuI(CO)4", "BEB on Hartree–Fock's levels": 19.2, "BEB on G₀W₀'s levels": 22.7}, {"member": "RuI2(CO)4", "BEB on Hartree–Fock's levels": 24.0, "BEB on G₀W₀'s levels": 27.9}], "agreement": {"BEB on G₀W₀'s levels against BEB on Hartree–Fock's levels": {"on_each_member's_sign": {"agree": 3, "disagree": 0}, "on_each_pair's_order": {"agree": 3, "disagree": 0}, "mean_difference": 3.4, "mean_absolute_difference_as_percent_of_the_mean_size": 17.4, "mean_absolute_difference_in_changes_between_members_as_percent_of_their_mean_size": 12.8}}}, {"quantity": "the mean static electronic polarisability, in Å³", "methods_and_checks": ["ωB97M-V without its VV10 term, in PySCF, with all electrons in x2c-TZVPPall and diffuse functions. The polarisability is the electronic part alone, from the dipole in small static fields. The check that follows covers only the members that are marked as within it. On 16 measured polarisabilities (of hydrides, halides, three metallocenes and OsO4), ωB97M-V is off by a mean of 0.31 Å³ (3.6%), which passes the limit of 6% that was set beforehand, as do its trends."], "members": [{"member": "Ru(CO)4", "ωB97M-V": 15.3}, {"member": "RuI(CO)4", "ωB97M-V": 20.0}, {"member": "RuI2(CO)4", "ωB97M-V": 24.4}]}]}